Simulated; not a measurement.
{"formula": "La3Y7", "space_group": "C2/m", "property": "electric field gradients and quadrupole couplings", "method": {"name": "r²SCAN", "program": "dft", "known_error": "These runs use the DFT code's usual PAW data, as the ground state did."}, "notes": ["The gradients are for atoms at rest. Vzz is the tensor's principal value of largest size. A coupling is the size of eQVzz/h, for the isotope's tabulated quadrupole moment Q (Stone, IAEA, INDC(NDS)-0833, 2021). A site's number counts its element's sites in the structure's order.", "The gradients are those of the magnetic state, whose order, uneven filling of the orbitals or slight distortion can give a site a gradient or an asymmetry that the structure's symmetry forbids. Where it makes a site's atoms differ, the largest is given. An NQR line leaves out the hyperfine field of that order, which would split it."], "caution": "Some of these results are doubtful; see the notes after them.", "structure": {"cell": {"a": 17.173, "b": 5.776, "c": 7.126, "beta": 101.89}, "sites": [["La", "2a", 0, 0, 0], ["La", "4i", 0.216, 0, 0.8498], ["Y", "2c", 0, 0, 0.5], ["Y", "4i", 0.2076, 0, 0.3591], ["Y", "4i", 0.3961, 0, 0.2069], ["Y", "4i", 0.407, 0, 0.697]], "relaxed_in": "r²SCAN", "starting_structure": "a calculated one from the Alexandria database"}, "values": {"sites": {"La1": {"Vzz_1e21_V_per_m2": 6.49, "asymmetry": 0.74, "Vzz_axis": "towards a neighbouring Y", "isotope": "139La", "quadrupole_coupling_size_MHz": 32.3, "highest_NQR_line_MHz": 6.53}, "La2": {"Vzz_1e21_V_per_m2": 6.71, "asymmetry": 0.95, "Vzz_axis": "along b", "isotope": "139La", "quadrupole_coupling_size_MHz": 33.4, "highest_NQR_line_MHz": 6.47}, "Y1": {"Vzz_1e21_V_per_m2": 4.12, "asymmetry": 0.16}, "Y2": {"Vzz_1e21_V_per_m2": -4.01, "asymmetry": 0.12}, "Y3": {"Vzz_1e21_V_per_m2": -1.51, "asymmetry": 0.59}, "Y4": {"Vzz_1e21_V_per_m2": 1.01, "asymmetry": 0.5}}}, "ground_state": {"method": "r²SCAN", "program": "dft", "energy_above_hull_meV_per_atom": null, "magnetic_order": "antiferromagnetic"}, "notes_on_the_results": {"notes": ["At Y1, Y2, Y3 and Y4, a coarser mesh of k-points may change the gradient by up to a quarter, or by 0.04 × 10²¹ V/m² where it is small.", "Where the asymmetry is near 1, Vzz's sign and axis say little.", "The remaining notes are on the crystal's structure and ground state.", "DFT often gives a metal weak moments that the real one lacks, so this one's may not be real.", "We don't give the energy above the hull, which is in doubt."]}, "run_times": {"this_property": ["r²SCAN single point with electric field gradients (10 atoms, 1,200 k-points, spin-polarised): 13 min on 16 vCPUs (Intel Xeon).", "r²SCAN single point with electric field gradients on a coarser k-mesh as a check (10 atoms, 576 k-points, spin-polarised): 11 min on 16 vCPUs (Intel Xeon).", "Together these used 6.4 vCPU-hours."]}}